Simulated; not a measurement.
{"fragment": "H", "formula": "H", "covered_by": "H*, 16 in the cell, or 10.1 a nm²", "face": "Ru(0001)", "about": "Part of a network of reactions for the thermal atomic layer deposition of Ru on itself. The slab was cut from the crystal at rev-vdW-DF2's lattice (a = 2.711, c = 4.276 Å), and is 6.4 Å thick, with its lowest 50% of atoms held. In rev-vdW-DF2's tests of this slab with Cl, CO and an adatom, a finer k-mesh than the energies' moved an energy of adsorption by up to 0.01 eV (0.5%), a wider cell (where the site was the same) by 0.01 eV (0.6%), and more held layers by 0.07 eV (3.3%), where the percentages are of those energies' mean size.", "method": "Plane-wave PAW DFT in our DFT code. rev-vdW-DF2 made the structures and vibrations, from starts that learned potentials proposed, and r²SCAN+rVV10, optB88-vdW and RPBE are single points on those structures. optB88-vdW is close kin to rev-vdW-DF2, so their agreement shows little. RPBE has no dispersion, so it binds large fragments too weakly, to the slab and to each other. A star marks what is adsorbed. Energies are electronic, with no zero-point energy unless they say so. PET-MAD ran with D3 dispersion. The slab is Ru100, with its lowest 50 atoms held, in a cell of 1.59 nm² by 20 Å, with a dipole correction. Its k-mesh is 2×2 shifted for structures and 3×3 shifted for energies, which are extrapolated from a Gaussian smearing of 0.2 eV. Each energy had a search for lower electronic states. rev-vdW-DF2's also tested for a magnet, and the other methods have spin only where it found one. In a bond or a structure the slab's atoms are marked (s) and the layer's (l), and z is from the slab's highest atom under the layer alone. Atoms count as bonded within 1.22 times the sum of their covalent radii plus 0.1 Å, and hollows of different stacking aren't told apart. Wavenumbers are with the slab held still, so by the reduced mass the stretch of a bond to one of its atoms is too low, by up to about half where that atom is much the lighter. The layer is held still too, so the stretch of a heavy atom's bond to one of its light atoms can be several times too low. The layer's copies are spectators, and whatever the equation names is added to them. Every structure has that same count, which stay whole on the slab but are arranged anew, and its energy is taken against the layer alone, as its own search arranged it, which needn't be the lowest way. What is added can squeeze the spectators into the rest of a small cell, which can cost more than on a wide face at this coverage. Only a metal atom that is added, bare or in a complex, may bond to spectators, and not if one of its ligands is their like. Any other bond to one counts as another species, and so as another step. Whether such a layer would form, or last at a process's temperature, isn't tested here.", "the_layer_alone_in_rev-vdW-DF2": {"copies_by_their_bonds": {"H to 3 Ru": 16}}, "known_errors": ["Against 9 binding energies of H, O and small molecules on Ru, Rh and Ir, derived from measurements, the mean absolute error was 0.33 eV (29% of the mean size) in rev-vdW-DF2, 0.49 (43%) in r²SCAN+rVV10, 0.33 (29%) in optB88-vdW and 0.29 (25%) in RPBE. In rev-vdW-DF2, all of them were too strong. RPBE's error is mostly that of NH₃ and two alkanes, which it binds too weakly or not at all. In rev-vdW-DF2, 7 differences between them of over 0.2 eV (0.61 on average) were 25% off, and 100% had the right sign. So rev-vdW-DF2 missed our pass mark (0.2 eV and 25%, with differences under 50% off and 85% right in sign). Trends between faces are barely tested. No measured case had a halogen, a precursor or a large ligand, or was on Mo or a compound.", "That check is of clean faces. Among spectators only two values were checked, water's binding among O on Ru and CO's barrier to burning among O on Rh (with 0.44 of a layer, against the measured 0.5), and the mean absolute error was 0.18 eV (20% of the mean size) in rev-vdW-DF2, 0.33 (37%) in r²SCAN+rVV10, 0.18 (21%) in optB88-vdW and 0.27 (30%) in RPBE. These are too few for a pass.", "A lower arrangement may exist. A fragment that is no step's reactant has seldom had such a start.", "Of 161 random states and tops on covered faces, a search twice as long from another seed found one lower by over 0.1 eV for 29 (18%), by 1.12 eV at most, and only a higher one for 25. It found one for 1 of the 2 that had none.", "In 14 random cases with no spin in the narrower cells, VASP's r²SCAN+rVV10 gave the saddles' heights over their two ends within 0.008 eV of this program's on average (1.0% of their mean size), and 0.04 eV at worst."], "search": "The learned potential PET-MAD relaxed 56 starts, and then 32 changes to the lowest. Another learned potential relaxed the lowest again. DFT relaxed 5 of the proposed structures.", "reaction": "0.5 H2(g) → H*", "its_energy_eV": {"covered": {"rev-vdW-DF2": -0.54, "r²SCAN+rVV10": -0.64, "optB88-vdW": -0.48, "RPBE": -0.39, "range": "0.25 eV, 49% of their mean size (0.16 eV without RPBE)", "signs": "agree"}, "clean": {"rev-vdW-DF2": -0.62, "r²SCAN+rVV10": -0.73, "optB88-vdW": -0.56, "RPBE": -0.47}}, "rise_from_the_clean_face_eV": {"rev-vdW-DF2": 0.08, "r²SCAN+rVV10": 0.09, "optB88-vdW": 0.08, "RPBE": 0.09, "range": "0.01 eV, of values near zero (0.01 eV without RPBE)", "signs": "agree"}, "in_rev-vdW-DF2": {"bonded": "H to 3 Ru", "bonded_on_the_clean_face": "H to 3 Ru", "bonds_to_the_slab_Å": {"H1–Ru(s)": [1.86, 1.89, 1.91]}, "bader_charge_e": -0.24, "work_function_eV": {"the_layer_alone": 5.28, "with_it": 5.28}, "wavenumbers_cm-1": "807 867 1140", "to_the_nearest_spectators_Å": ["H1–H(l) 2.71", "H1–H(l) 2.73", "H1–H(l) 2.73"], "structure_Å": "H1 0.00 0.00 1.03; Ru(s) 0.00 -1.55 0.00; Ru(s) -1.36 0.77 -0.03; Ru(s) 1.39 0.80 0.00; H(l) -1.37 2.34 1.02; H(l) 1.38 -2.35 1.03; H(l) -1.38 -2.35 1.03"}, "notes": ["Some of the clean face's values are from a cell of another width."], "run_times": ["a search for a fragment's layers with the learned potential PET-MAD (138 atoms): 2,236 s on 16 vCPUs (AMD EPYC).", "anneals by molecular dynamics, and relaxations with a learned potential, and not DFT (116 atoms): 110 s on one shared H100.", "relaxations with a learned potential, and not DFT, 2 runs (116 to 117 atoms): 1 s each on one shared H100.", "rev-vdW-DF2 relaxation of a slab in our DFT code, 10 runs (116 to 117 atoms): 56 to 225 s each on 16 vCPUs (AMD EPYC, Intel Xeon).", "rev-vdW-DF2 single point on a slab in our DFT code, with a search for lower electronic states, 4 runs (116 to 117 atoms): 34 to 776 s each on 16 vCPUs (AMD EPYC).", "a search for a fragment's poses with the learned potential PET-MAD (101 atoms): 45 s on 16 vCPUs (AMD EPYC).", "a search for a fragment's poses among spectators with the learned potential PET-MAD (117 atoms): 129 s on 16 vCPUs (AMD EPYC).", "r²SCAN+rVV10 single point on a slab in our DFT code, with a search for lower electronic states, 2 runs (116 to 117 atoms): 211 to 287 s each on 16 vCPUs (AMD EPYC).", "optB88-vdW single point on a slab in our DFT code, with a search for lower electronic states, 2 runs (116 to 117 atoms): 62 to 65 s each on 16 vCPUs (AMD EPYC).", "RPBE single point on a slab in our DFT code, with a search for lower electronic states, 2 runs (116 to 117 atoms): 51 to 58 s each on 16 vCPUs (AMD EPYC).", "rev-vdW-DF2 force constants of an adsorbate by finite differences in our DFT code (117 atoms): 131 s on 16 vCPUs (AMD EPYC)."]}